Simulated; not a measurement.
{"formula": "ZnIn2O4", "space_group": "Fd-3m", "property": "point defect", "of": {"defect": "interstitial O"}, "method": {"name": "r²SCAN supercell at one k-point, searched from several starting structures in PBEsol, relaxed in VASP, given its energies by single points in our DFT code, corrected for its size, and set against HSE06's band edges", "program": "VASP 6.6.1 for the supercells' structures, with our DFT code for their energies, our DFT code for the band edges and the permittivity, and pydefect 0.10.1 for the correction", "known_error": "This sort of defect wasn't checked systematically, but donors' levels deeper than 0.1 eV were 0.4 eV from measured ones on average, and anion vacancies' 0.6 eV; formation energies were 0.5 eV off for Schottky and Frenkel pairs, nearly all in halides, and a like calculation of neutral oxygen vacancies was 0.8 eV off. All those tests but the oxygen vacancies' had VASP's energies for the supercells, and not our DFT code's. The cells weren't relaxed again in our DFT code, which would usually change the energies only slightly. A capture's relaxation and emission peak are more sensitive to that."}, "notes": ["O₂ is taken as no richer than at 1000 K and 1 bar, and all else is at 0 K.", "The remaining notes are on the crystal's structure and ground state.", "The gap of an oxide of Zn, Cd, In or tetravalent Sn in r²SCAN is often half the real one."], "caution": "Some of these results are doubtful; see the notes after them.", "structure": {"origin_choice": 2, "cell": {"a": 8.925}, "sites": [["Zn", "8a", 0.125, 0.125, 0.125], ["In", "16d", 0.5, 0.5, 0.5], ["O", "32e", 0.256, 0.256, 0.256]], "relaxed_in": "r²SCAN", "starting_structure": "a calculated one from the Materials Project"}, "values": {"host_band_gap_eV": 2.95, "stable_charges": [2, 1, 0], "transition_levels": [{"charges": "+2/+1", "above_valence_band_eV": 0.44, "below_conduction_band_eV": 2.52}, {"charges": "+1/0", "above_valence_band_eV": 1.45, "below_conduction_band_eV": 1.5}], "formation_energy_with_fermi_level_at_valence_band_top_eV": {"+2": 1.19, "+1": 1.63, "0": 3.08, "-1": 6.66, "-2": 9.95}, "formation_energy_with_fermi_level_in_mid_gap_eV": 3.08, "growth_for_these_energies": {"favours_the_defect": "most", "chemical_potentials_from_elements_at_0_K_eV": {"O": -1.1}, "in_equilibrium_with": ["the phases into which the crystal would decompose, in its place", "O₂ gas at 1000 K and 1 bar"]}, "opposite_growth": {"chemical_potentials_from_elements_at_0_K_eV": {"O": -3.07}, "in_equilibrium_with": ["the phases into which the crystal would decompose, in its place", "solid In₂O₃ from the Materials Project", "solid InO from Alexandria"], "adds_to_formation_energy_eV": 1.97}, "unpaired_electrons": {"+2": 2, "+1": 1, "0": 0}, "capture_of_a_carrier": {"charge_before": 1, "captures": "electron", "zero_phonon_line_eV": 1.5, "relaxation_energy_eV": 1.17, "mean_phonon_energy_meV": 83, "huang_rhys_factor": 14.0, "classical_barrier_to_nonradiative_capture_eV": 0.02, "emission_peak_if_radiative_eV": null, "emission_width_at_300_K_eV": null}}, "ground_state": {"method": "r²SCAN", "program": "our DFT code", "energy_above_hull_meV_per_atom": 33, "magnetic_order": "none"}, "notes_on_the_results": {"notes": ["Charges from +2 to −2 were calculated, in a supercell of 84 atoms whose images lie 10.9 Å apart. There, at one mean-value k-point, away from Γ, VASP relaxed 18 defect structures with PBEsol, and then, with r²SCAN, the best at each charge that the defect held. A relaxation stops, often at its first step in the second functional, once it is predicted to gain under 4 meV more in the first or 8 meV in the second, and that gain is counted. One that runs out of steps may have up to 50 meV left. The size correction (after Kumagai and Oba) uses a static permittivity of 10.5.", "Aligned by the mean electrostatic potential, HSE06's valence-band top lies 0.77 eV below r²SCAN's, and its conduction-band bottom 0.25 eV above r²SCAN's, whose gap is 1.93 eV with the supercell's settings. Unless it is said below, a deep level stays put while those edges move, so its depth changes by that edge's shift.", "The formation energies and levels are from single points in our DFT code with r²SCAN, at the same k-point, on the structures that VASP relaxed: the perfect cell's and the defect's at charges of +2, +1, 0, −1 and −2. The elements' energies are our DFT code's too, as the chemical potentials are. The structures, the spins, the orbitals that decide which states count and the relaxation that follows a capture are VASP's. So are r²SCAN's own gap and band edges above.", "At a charge of 0, it has 1 O at 1.48 Å, and one O atom has moved 0.8 Å away from it. At a charge of +1, with one unpaired electron and 82% of the atoms' spin on two O, it has 1 O at 1.36 Å, and one O atom has moved 0.8 Å away from it. At a charge of +2, with two unpaired electrons and 64% of the atoms' spin on two O, it has 1 O at 1.29 Å, and one Zn atom has moved 0.8 Å away from it.", "These energies put the crystal 33 meV per atom above its competing phases of other formulas, so it is taken as level with them, which narrows the chemical potentials' range or fixes them. From its element at 0 K, whatever else that would form, it costs 1.10 eV less.", "At a charge of +1 the defect can capture an electron from the conduction-band bottom, which frees 1.50 eV. The atoms then move, by 2.3 amu^½ Å in mass-weighted distance, and give 1.17 eV to phonons, so the emission peaks at 0.34 eV. Of that relaxation, 0.28 eV is the correction for the cell's size, mostly for the ions' polarisation beyond it. The motion and its forces are only those within the cell. By the forces that set off that motion, the phonons' mean energy is 83 meV, and so the Huang–Rhys factor is 14. That makes the band 0.73 eV wide at half its height in the cold, and 0.76 eV at 300 K. The two states' parabolas cross 0.02 eV up, which is the classical barrier to capture without light. Any error in HSE06's gap passes into these energies. Stiff modes rule the phonons' mean energy, so the Huang–Rhys factor is a lower bound. By these energies so much of what the capture frees goes to phonons that it would hardly give light, so its peak and width are only for information. In our tests in GaN, this method's emission peaks were 0.15 to 0.9 eV too low.", "The level (+2/+1) lies inside r²SCAN's own valence band, and would leave the gap if it moved with that edge to HSE06's. Each charge's spin was chosen at a k-point that splits degenerate levels, and in PBEsol unless another came close there, so a higher one may be the true one. Only its likeliest places were calculated, so a lower one may have been missed. Only the nearest neighbours are listed, so longer bonds may be left out. HSE06 often makes so wide a gap too narrow, by a few tenths of an eV or, in the widest, by over 2 eV, so levels may lie further from one edge or both than is given, and one just inside the true gap may be missed. The edges' error also passes into the formation energies of charged states, and of those with a shallow or localised carrier.", "The remaining notes are on the crystal's structure and ground state.", "Learned potentials relaxed some other structures of this formula and put them higher, and DFT didn't calculate them, so one may still be lower."]}, "run_times": {"this_property": ["Our DFT code, r²SCAN single point, 7 runs: from 4 s (14 atoms, 4×4×4 k-mesh) to 2.0 min (85 atoms, 1 k-point, spin-polarised, charged cell) on 4 vCPUs (Intel Xeon), summing to 7.8 min.", "Our DFT code, HSE06 single point (14 atoms, 4×4×4 k-mesh): 18 s on 16 vCPUs (Intel Xeon).", "Our DFT code, r²SCAN single point with band energies (14 atoms, 5×5×5 k-mesh, bands at 4 k-points): 6 s on 4 vCPUs (Intel Xeon 6975P-C).", "Our DFT code, r²SCAN DFPT Γ-point phonons, permittivity and Born charges with their ground state (14 atoms, 5×5×5 k-mesh, further k-points of its own for the field's response): 2.7 min on 4 vCPUs (AMD EPYC).", "pydefect, finite-size charge corrections, 18 runs: 2 to 3 s each on 4 vCPUs, summing to 37 s.", "Its runs, timed or not, include those on the perfect crystal, and any on an element, but not those behind its hull of competing phases."]}}